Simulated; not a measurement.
{"material": "Al0.83Sc0.17N with Gd on 4.17% of the cation sites, stress-free", "series": ["Wurtzites with 2 Gd on cation sites, in a cell of 48 formula units, stress-free: the host changes", "Al0.83Sc0.17N with 2 X on cation sites, in a cell of 48 formula units, stress-free: the element X changes", "Al0.83Sc0.17N with n Gd on cation sites, in a cell of 48 formula units, stress-free: the number n changes"], "method": "Plane-wave PAW DFT in our DFT code, with static nuclei, in a neutral periodic cell of 48 formula units, Al38Sc8Gd2N48. Structures were searched with the learned potential PET-MAD, which also proposed the steps, and relaxed on r²SCAN+rVV10's forces at the k-point (¼, ¼, ¼). Values in r²SCAN, PBEsol and LDA are each relaxed again in that functional, on its own lattice, and HSE06's are single points on the r²SCAN+rVV10 structures. Energies, gaps and charges are taken on four k-points that include Γ, after a search for lower electronic states, which also tries spin in the main method, and in the others if the gap is narrow. A gap is between the last filled and the first empty level there, a defect's included. The smooth cutoff is centred at 570 eV, or 510 eV in HSE06. The cell's size and c/a are free, and it keeps its hexagonal shape. The cations are in one fixed quasi-random arrangement. The 4f shell of Gd is held in the core. Coordinations are Hoppe's effective ones, with their weighted bond lengths. The dopants' and vacancies' sites aren't searched again in the reversed state, so it can differ in energy. Uniform reversal is a climbing elastic band on which the columns of atoms along c are held in step. The atoms are otherwise free. A barrier is its top over the starting state. That top wasn't tested for a second unstable direction, so a lower way may lie beside it. The polarisation is half the charge that a reversal moves along c, by Berry phases. Those phases, and the images' and the reversed state's energies, are at (¼, ¼, ¼). The steepest slope is the field along c at which the band's own path would run downhill throughout. Nothing is relaxed in a field, so it only estimates the intrinsic coercive field. Real films switch by nuclei and moving walls, at lower fields. The free path holds no atoms, and its barrier depends on the cell's size. It was searched with PET-MAD, on which its way between the saddles rests. The other methods have only the saddle that is highest in the main one.", "known_errors": ["The checks against measurements give mean differences, for r²SCAN+rVV10 unless another method is named. Our marks were set beforehand. A value's is in brackets, and changes between compositions or stresses have to be within 50% of their size, with 80% going the right way.", "The polarisation, against the remanent one of AlScN, AlBN, AlYN, AlGdN, GaScN and ZnMgO films: 7% off on 15 values (mark 10%); the changes are 37% off; 6 of 6 go the right way. This met our marks.", "The steepest slope of a uniform reversal's energy against its polarisation, in stress-free cells, against alloy films' coercive fields: 4.0 times as large on 9 values (mark 50%). This missed our marks. In clamped AlScN it's 6 times. Films switch by nuclei and moving walls.", "That slope's relative changes, against those of coercive fields: the changes are 39% off; 12 of 14 go the right way. This met our marks.", "Barriers have no measured values. Other dopants weren't checked, nor the effects of vacancies.", "VASP's r²SCAN+rVV10 differs by 1% on 6 barriers (of 228 meV per formula unit on average).", "In undoped crystals, on 24 barriers (of 409 meV per formula unit on average), the differences from the RPA are 3% for r²SCAN+rVV10, 4% for r²SCAN, 8% for PBEsol, 4% for LDA and 2% for HSE06.", "The free path is searched twice, the second time harder, and the lower sound one is kept. ", "Our DFT code warns that the Berry phases' mesh is coarse, but 2×2×4 k-points changed 7 polarisations by 0.2% at most.", "Another quasi-random arrangement of the dopants changed 12 uniform barriers by 4% on average, and 19 meV per formula unit at most."], "starting_state": {"r²SCAN+rVV10": {"a_A": 3.209, "c_A": 5.042, "c_over_a": 1.571, "mean_u": 0.3872, "least_and_most_buckling_of_a_column_A": [0.27, 0.66], "volume_per_cation_site_A3": 22.48, "by_element": {"Al": {"coordination": 4.0, "bond_A": 1.904, "bader_charge_e": 2.49}, "Gd": {"coordination": 4.0, "bond_A": 2.213, "bader_charge_e": 1.85}, "Sc": {"coordination": 3.9, "bond_A": 2.068, "bader_charge_e": 1.88}, "N": {"coordination": 3.8, "bond_A": 1.925, "bader_charge_e": -2.37}}}, "gap_eV": {"r²SCAN+rVV10": 4.01, "HSE06": 4.87}}, "uniform_reversal": {"by the layered hexagonal structure": {"motion": "Each buckled layer flattens, and buckles the other way.", "barrier_meV_per_formula_unit": {"r²SCAN+rVV10": 173.2, "r²SCAN": 183.3, "PBEsol": 132.0, "LDA": 128.1, "HSE06": 168.9}, "polarisation_uC_per_cm2": {"r²SCAN+rVV10": 120.8, "r²SCAN": 120.8, "PBEsol": 119.6, "LDA": 121.1}, "steepest_slope_as_a_field_there_and_back_MV_per_cm": {"r²SCAN+rVV10": [22.2, 22.2], "r²SCAN": [23.3, 23.2], "PBEsol": [18.0, 18.0], "LDA": [17.9, 17.9]}, "reversed_state's_energy_meV_per_formula_unit": {"r²SCAN+rVV10": 0.8, "r²SCAN": 0.7, "PBEsol": 0.7, "LDA": 0.8}, "r²SCAN+rVV10": {"anions'_mean_travel_against_the_cations_A": 1.138, "effective_charge_of_an_anion_over_that_travel_e": -2.98, "images": {"charge_switched_uC_per_cm2": [0.0, 7.5, 17.8, 32.6, 54.0, 83.4, 123.6, 161.2, 189.5, 210.0, 224.0, 234.2, 241.6], "energy_meV_per_formula_unit": [0.0, 11.0, 40.9, 86.1, 135.4, 167.7, 172.7, 166.3, 132.7, 84.2, 41.4, 11.7, 0.8], "largest_force_left_eV_per_A": 0.07}}, "top": {"r²SCAN+rVV10": {"a_A": 3.388, "c_A": 4.29, "c_over_a": 1.266, "mean_u": 0.5024, "least_and_most_buckling_of_a_column_A": [-0.01, -0.01], "volume_per_cation_site_A3": 21.32, "by_element": {"Al": {"coordination": 4.5, "bond_A": 1.967, "bader_charge_e": 2.51}, "Gd": {"coordination": 4.9, "bond_A": 2.212, "bader_charge_e": 1.85}, "Sc": {"coordination": 4.8, "bond_A": 2.095, "bader_charge_e": 1.88}, "N": {"coordination": 4.4, "bond_A": 1.99, "bader_charge_e": -2.38}}}, "gap_eV": {"r²SCAN+rVV10": 2.44, "HSE06": 3.31}}}}, "lowest_free_path_found": {"search": "PET-MAD relaxed 10 paths, towards 1 reversed state. The one that was kept, by its r²SCAN+rVV10 top, began as the route by the layered hexagonal structure, taken by single columns. It has 20 high summits in PET-MAD, of which r²SCAN+rVV10 refined 1.", "barrier_meV_per_formula_unit": {"r²SCAN+rVV10": 73.0, "r²SCAN": 69.8, "PBEsol": 71.0, "LDA": 74.0, "HSE06": 69.1}, "r²SCAN+rVV10": {"barrier_eV_per_cell": 3.5, "barrier_over_the_lowest_uniform_one": 0.42, "columns_at_the_top": {"under a fifth of the way": 7, "on their way": 1, "over four fifths of the way": 16}}, "top": {"r²SCAN+rVV10": {"a_A": 3.22, "c_A": 5.09, "c_over_a": 1.581, "mean_u": 0.5428, "least_and_most_buckling_of_a_column_A": [-0.67, 0.69], "volume_per_cation_site_A3": 22.85, "by_element": {"Al": {"coordination": 3.9, "bond_A": 1.898, "bader_charge_e": 2.49}, "Gd": {"coordination": 4.0, "bond_A": 2.222, "bader_charge_e": 1.86}, "Sc": {"coordination": 3.9, "bond_A": 2.07, "bader_charge_e": 1.89}, "N": {"coordination": 3.7, "bond_A": 1.919, "bader_charge_e": -2.37}}}, "gap_eV": {"r²SCAN+rVV10": 3.56, "HSE06": 4.34}}}, "changes": {"from": "AlN with Sc on 16.7% of the cation sites, stress-free", "the barrier to uniform reversal by the layered hexagonal structure, in meV per formula unit": {"r²SCAN+rVV10": 23.8, "r²SCAN": 24.6, "PBEsol": 16.0, "LDA": 16.4, "HSE06": 22.0, "methods_agree_on_the_sign": "yes"}, "the barrier on the lowest free path found, in meV per formula unit": {"r²SCAN+rVV10": -3.8, "r²SCAN": -4.2, "PBEsol": -2.8, "LDA": -2.4, "HSE06": -4.6, "methods_agree_on_the_sign": "yes"}, "the polarisation that reverses by the layered hexagonal structure, in μC/cm²": {"r²SCAN+rVV10": -2.6, "r²SCAN": -2.7, "PBEsol": -2.7, "LDA": -2.7, "methods_agree_on_the_sign": "yes"}}, "r²SCAN+rVV10_structure_at_the_top_by_the_layered_hexagonal_structure": {"cell_A": [[10.163, 0.0, 0.0], [0.0, 11.735, 0.0], [0.0, 0.0, 8.58]], "fractional_positions": {"Al": "0.0022 0.0001 0.9698; 0.1650 0.2449 0.9691; 0.0027 0.1616 0.2209; 0.1682 0.4026 0.2159; 0.9983 0.9997 0.4726; 0.1626 0.2460 0.4732; 0.0009 0.1599 0.7215; 0.1654 0.4091 0.7257; 0.0071 0.4971 0.9704; 0.1684 0.7588 0.9614; 0.1675 0.9274 0.2171; 0.0034 0.4964 0.4714; 0.1670 0.7583 0.4813; 0.0030 0.6699 0.7218; 0.1641 0.9232 0.7249; 0.3310 0.0031 0.9695; 0.5010 0.2468 0.9736; 0.3332 0.1696 0.2170; 0.4981 0.4084 0.2184; 0.5027 0.2464 0.4692; 0.3329 0.1672 0.7252; 0.3301 0.4928 0.9728; 0.4990 0.7556 0.9661; 0.4980 0.9242 0.2207; 0.5025 0.7566 0.4764; 0.5002 0.9217 0.7215; 0.8343 0.2417 0.9753; 0.6647 0.1634 0.2251; 0.6692 0.9986 0.4714; 0.8341 0.2384 0.4670; 0.6662 0.1585 0.7172; 0.6605 0.5044 0.9789; 0.8343 0.7545 0.9594; 0.8351 0.9256 0.2241; 0.6631 0.5031 0.4634; 0.8314 0.7560 0.4834; 0.6664 0.6762 0.7219; 0.8367 0.9202 0.7186", "Gd": "0.0025 0.6712 0.2216; 0.8321 0.4140 0.7216", "Sc": "0.3324 0.0039 0.4724; 0.5007 0.4106 0.7251; 0.3355 0.6694 0.2190; 0.3287 0.4918 0.4677; 0.3341 0.6671 0.7231; 0.6678 0.9992 0.9715; 0.8321 0.4072 0.2209; 0.6635 0.6756 0.2210", "N": "0.0011 0.0011 0.2217; 0.1663 0.2420 0.2193; 0.0016 0.1625 0.4714; 0.1535 0.4047 0.4743; 0.0011 0.9999 0.7231; 0.1634 0.2443 0.7255; 0.0001 0.1640 0.9734; 0.1663 0.4088 0.9704; 0.0138 0.4837 0.2198; 0.1790 0.7724 0.2195; 0.0016 0.6672 0.4909; 0.1560 0.9174 0.4744; 0.0201 0.5074 0.7252; 0.1603 0.7624 0.7259; 0.0005 0.6682 0.9542; 0.1669 0.9230 0.9699; 0.3333 0.0074 0.2160; 0.5003 0.2446 0.2213; 0.3325 0.1804 0.4743; 0.5114 0.4083 0.4656; 0.3319 0.0024 0.7283; 0.5030 0.2336 0.7237; 0.3333 0.1685 0.9705; 0.4988 0.4124 0.9794; 0.3302 0.4838 0.2156; 0.4977 0.7673 0.2216; 0.3335 0.6759 0.4741; 0.5091 0.9168 0.4734; 0.3234 0.4898 0.7278; 0.5084 0.7618 0.7237; 0.3337 0.6647 0.9706; 0.4879 0.9164 0.9713; 0.6663 0.0013 0.2284; 0.8343 0.2309 0.2256; 0.6655 0.1633 0.4696; 0.8312 0.4163 0.4624; 0.6675 0.9973 0.7166; 0.8332 0.2244 0.7195; 0.6667 0.1746 0.9752; 0.8336 0.4139 0.9812; 0.6526 0.4982 0.2179; 0.8250 0.7712 0.2261; 0.6660 0.6696 0.4794; 0.8350 0.9209 0.4769; 0.6539 0.5196 0.7270; 0.8336 0.7551 0.7190; 0.6670 0.6734 0.9656; 0.8459 0.9145 0.9688"}}, "run_times": ["one route's r²SCAN+rVV10 relaxations and elastic bands in our DFT code, with starts and steps from PET-MAD (96 atoms): 693 s on 8 vCPUs (AMD EPYC).", "a search for paths with PET-MAD, and its r²SCAN+rVV10 saddles in our DFT code (96 atoms): 2,987 s on 16 vCPUs (Intel Xeon).", "a search for paths with PET-MAD, and its r²SCAN+rVV10 saddles in our DFT code (96 atoms): 8,906 s on 8 vCPUs (Intel Xeon).", "r²SCAN+rVV10 single points in our DFT code, with a search for lower electronic states and Bader charges (96 atoms): 868 s on 8 vCPUs (Intel Xeon).", "the phases, bands and saddle relaxed again in r²SCAN, in our DFT code, with steps from PET-MAD (96 atoms): 1,116 s on 8 vCPUs (Intel Xeon).", "r²SCAN single points in our DFT code, with a search for lower electronic states (96 atoms): 395 s on 8 vCPUs (Intel Xeon).", "the phases, bands and saddle relaxed again in PBEsol, in our DFT code, with steps from PET-MAD (96 atoms): 934 s on 8 vCPUs (Intel Xeon).", "PBEsol single points in our DFT code, with a search for lower electronic states (96 atoms): 248 s on 8 vCPUs (Intel Xeon).", "the phases, bands and saddle relaxed again in LDA, in our DFT code, with steps from PET-MAD (96 atoms): 807 s on 8 vCPUs (Intel Xeon).", "LDA single points in our DFT code, with a search for lower electronic states (96 atoms): 224 s on 8 vCPUs (Intel Xeon).", "HSE06 single points in our DFT code, with a search for lower electronic states (96 atoms): 37 s on one H100.", "r²SCAN+rVV10 single points in our DFT code, with a search for lower electronic states and Berry phases (96 atoms): 199 s on 16 vCPUs (AMD EPYC).", "r²SCAN single points in our DFT code, with a search for lower electronic states and Berry phases (96 atoms): 607 s on 8 vCPUs (Intel Xeon).", "PBEsol single points in our DFT code, with a search for lower electronic states and Berry phases (96 atoms): 590 s on 8 vCPUs (Intel Xeon).", "LDA single points in our DFT code, with a search for lower electronic states and Berry phases (96 atoms): 540 s on 8 vCPUs (Intel Xeon)."]}